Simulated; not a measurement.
{"formula": "Pd4Te", "space_group": "P-42_1c", "property": "relaxed structure and formation energy", "method": {"name": "r²SCAN", "program": "our DFT code", "known_error": "On compounds other than oxides and halides in our tests, it missed measured formation enthalpies by 0.06 eV per atom and volumes by 1.6% on average. Its competing phases and elements may have used any of our builds. Put on one zero, their energies agreed within 0.13 meV per atom in nine of ten, but about one magnetic run in fifty ended in another state."}, "notes": ["A learned potential took the relaxation's first steps, and DFT finished it. No distortion of lower symmetry was looked for, except any that an order of spins or orbitals brings, so the crystal may be unstable against one.", "The values with spin–orbit coupling rest on a further run, with no atom moved. All the others leave it out. In our tests on six compounds, our DFT code and VASP differed by 0.01 eV per atom on average in the coupling's effect on the formation energy.", "The hull is built from a list of measured and predicted phases of these elements, in the same method. Most of those were relaxed by a learned potential and then loosely by DFT, which in a few left the potential's cell as it was.", "In our tests the cohesive energies of 22 transition metals missed by 0.4 eV per atom on average, and a compound carries its elements' errors in proportion.", "The states at the Fermi level are averaged over about 0.1 eV.", "The formation energy is relative to fcc Pd (ferromagnetic in r²SCAN, unlike the real metal; the moments lower that metal by about 10 meV per Pd atom) and trigonal Te."], "structure": {"cell": {"a": 5.439, "c": 5.803}, "sites": [["Pd", "8e", 0.1098, 0.2716, 0.3533], ["Te", "2a", 0, 0, 0]], "relaxed_in": "r²SCAN", "before_relaxation": {"source": "a calculated one from the Alexandria database", "space_group": "P-42_1c", "cell": {"a": 5.461, "c": 5.886}, "sites": [["Pd", "8e", 0.1093, 0.2704, 0.3525], ["Te", "2a", 0, 0, 0]]}}, "values": {"formation_energy_eV_per_atom": -0.195, "energy_above_hull_meV_per_atom": 40, "cohesive_energy_eV_per_atom": 3.93, "band_gap_eV": 0.0, "states_at_fermi_level_per_eV_per_atom": 0.4, "unenhanced_sommerfeld_coefficient_mJ_per_K2_per_mol_of_atoms": 0.95, "density_g_per_cm3": 10.7, "volume_Å3_per_atom": 17.17, "magnetic_order": "none", "formation_energy_with_spin_orbit_eV_per_atom": -0.184, "band_gap_with_spin_orbit_eV": 0.0, "states_at_fermi_level_with_spin_orbit_per_eV_per_atom": 0.4, "dimensions_of_bonding": 3, "is_polar": false, "nearest_neighbours_Å": {"Pd–Te": 2.6}, "neighbours": {"Pd": "2 Te at 2.60 Å and 8 Pd at 2.76 to 3.19 Å", "Te": "8 Pd at 2.60 Å [TePd₈ triangular dodecahedron]"}, "lowest_mixture_of_other_formulas": [{"formula": "Pd5Te", "space_group": "C2/m", "share_of_atoms": 0.857, "formation_energy_eV_per_atom": -0.208, "structure_is_by_analogy": true}, {"formula": "Pd3Te2", "space_group": "R32", "share_of_atoms": 0.143, "formation_energy_eV_per_atom": -0.398, "structure_is_from": "OQMD"}], "energy_above_that_mixture_meV_per_atom": 40}, "measured": ["Measured on Pd4Te (primitive cubic): density 11.4 g/cm³ (pycnometry)."], "notes_on_the_results": {"notes": ["Another structure of this formula, one from Alexandria in space group Fdd2, lies 9 meV per atom above the crystal.", "The relaxed crystal is itself among the listed phases, one built by analogy with a form of Pd₄Se.", "No lower state came from starting with parallel spins."]}, "run_times": {"relaxation_and_ground_state": ["The learned potential PET-MAD, first guess at the structure, which DFT may not use (10 atoms): 9 s on 4 vCPUs (AMD EPYC).", "Our DFT code, r²SCAN single point, 5 runs (10 atoms): from 11 s (192 k-points, light settings) to 25 s (500 k-points) on 4 vCPUs (AMD EPYC), summing to 93 s.", "Our DFT code, r²SCAN relaxation (10 atoms, 250 k-points, 6 steps): 14 s on 16 vCPUs (AMD EPYC).", "Our DFT code, r²SCAN single point with band energies (10 atoms, 250 k-points, bands at 128 k-points): 17 s on 16 vCPUs (AMD EPYC).", "Our DFT code, r²SCAN single point with density of states (10 atoms, 108 k-points, 864-point k-mesh for the density of states): 21 s on 4 vCPUs (AMD EPYC).", "Our DFT code, r²SCAN+SOC single point with density of states (10 atoms, 108 k-points, 864-point k-mesh for the density of states): 31 s on 16 vCPUs (AMD EPYC).", "Together these used 25 vCPU-minutes."]}}